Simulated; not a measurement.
{"formula": "LaAgSbH", "space_group": "P4/nmm", "property": "band gap", "method": {"name": "HSE06, without phonons or spin–orbit coupling, but for the values that name the coupling", "program": "dft", "known_error": "In our tests HSE06 closed several narrow gaps, of up to 0.3 eV, and an optical one of 0.75 eV. A zero can also be false where the real crystal has a lower symmetry."}, "caution": "The crystal's structure or ground state is in some doubt; see the notes after the results.", "values": {"band_gap_eV": 0.0, "band_gap_with_spin_orbit_eV": 0.0}, "structure": {"origin_choice": 2, "cell": {"a": 4.416, "c": 8.329}, "sites": [["La", "2c", 0.25, 0.25, 0.3555], ["Ag", "2a", 0.75, 0.25, 0], ["Sb", "2c", 0.25, 0.25, 0.7814], ["H", "2b", 0.75, 0.25, 0.5]], "relaxed_in": "r²SCAN", "starting_structure": "a calculated one from the Alexandria database"}, "ground_state": {"method": "r²SCAN", "program": "dft", "energy_above_hull_meV_per_atom": 0, "band_gap_eV": 0.0, "band_gap_with_spin_orbit_eV": 0.0, "magnetic_order": "none"}, "notes_on_the_results": {"notes": ["The valence and conduction bands overlap, by at least 0.06 eV.", "When HSE06 is made self-consistent with spin–orbit coupling, any gap is still under 0.05 eV.", "The remaining notes are on the crystal's structure and ground state.", "The ground state's bands, in r²SCAN, touch or overlap only slightly, and that functional can close a real gap."]}, "run_times": {"this_property": ["HSE06 single point with band energies (8 atoms, 108 k-points, bands at 3 k-points): 29 s on 16 vCPUs (Intel Xeon).", "HSE06 single point (8 atoms, 108 k-points): 27 s on 16 vCPUs (Intel Xeon).", "HSE06+SOC single point with band energies (8 atoms, 108 k-points, bands at 1 k-point): 4.1 min on 16 vCPUs (Intel Xeon).", "Together these used 81 vCPU-minutes."]}}